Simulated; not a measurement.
{"formula": "PuRuB4", "space_group": "Cmmm", "property": "magnetic ground state among collinear orders", "method": {"name": "r²SCAN", "program": "dft", "known_error": "On compounds of Ce, Yb and the actinides in our tests, it told rightly whether a magnet has a net moment or is an antiferromagnet in 29 of 41, and gave moments to 30 of 43 that have no magnetic order."}, "notes": ["The moments are spins alone, and a site's is that within a sphere whose radius is about 0.4 of its atom's shortest bond.", "The values with spin–orbit coupling rest on a further run, with no atom moved and the spins started along c. All the others leave it out.", "A partly filled 5f shell has several states in r²SCAN, and a calculation can end in one that is up to 0.1 eV per atom above the lowest, with another gap and another ranking of the magnetic orders. In our tests, r²SCAN's volumes for metals with moments on plutonium ran from 6% too small to 10% too large.", "The moments on plutonium are the spins alone, without the orbital moment, which opposes the spin and is usually as large or larger. The real moments on plutonium, and their order, may be quite different, and in many such metals they vanish. With five 5f electrons plutonium's real moment is about 1 μB at most, and with six it is zero, so a larger spin here doesn't mean a larger real moment.", "The fillings of the 5f orbitals in these states weren't compared, so some of the difference between them may not be a coupling of the spins.", "DFT can miss strong correlation in the 5f bands of plutonium, so the real states at the Fermi level may be quite different.", "r²SCAN can give a metal moments that are too large, or that the real one lacks, and can choose the wrong order."], "caution": "Some of these results are doubtful; see the notes after them.", "values": {"magnetic_order": "antiferromagnetic", "kind_of_order_is_decided_in_this_method": true, "net_moment_μB_per_formula_unit": 0.0, "site_moments_μB": {"Pu": [4.27, -4.27]}, "with_spin_orbit": {"sizes_of_spin_moments_μB": {"Pu": 4.02}}, "without_it_on_the_same_k_points": {"sizes_of_spin_moments_μB": {"Pu": 4.28}}, "list_of_orders": [{"order": "the ground state's order (spins opposed in all of the Pu–Pu pairs at 3.54 Å, all at 3.77 Å and all at 3.81 Å)", "energy_meV_per_magnetic_atom": -45}, {"order": "spins opposed in all of the Pu–Pu pairs at 3.54 Å, all at 3.77 Å and half at 3.81 Å", "energy_meV_per_magnetic_atom": -25}, {"order": "spins opposed in all of the Pu–Pu pairs at 3.54 Å, none at 3.77 Å and all at 3.81 Å", "energy_meV_per_magnetic_atom": -0.4}, {"order": "parallel spins", "energy_meV_per_magnetic_atom": 0}]}, "structure": {"cell": {"a": 7.376, "b": 9.43, "c": 3.539}, "sites": [["Pu", "4i", 0, 0.1994, 0], ["Ru", "4g", 0.3161, 0, 0], ["B", "4h", 0.1248, 0, 0.5], ["B", "4j", 0, 0.4084, 0.5], ["B", "8q", 0.2211, 0.3423, 0.5]], "relaxed_in": "r²SCAN", "starting_structure": "a calculated one from the Materials Project"}, "ground_state": {"method": "r²SCAN", "program": "dft", "energy_above_hull_meV_per_atom": 0}, "notes_on_the_results": {"notes": ["By their coarse meshes of k-points, the list's energies can be several meV off.", "Spins are opposed in all of the Pu–Pu pairs at 3.54 Å and in all at 3.76 Å.", "This is the lowest state found from 12 collinear starts. The list's distances and energies, per Pu, are from rougher runs with fewer k-points, on the structure relaxed from parallel spins. With the two compared states relaxed and with the full k-points, this state lies 46 meV per Pu below parallel spins. The list leaves out further states, from +6.7 up."]}}